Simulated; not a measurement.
{"formula": "Ni2RhZnC", "space_group": "P4/mmm", "property": "relaxed structure and formation energy", "method": {"name": "r²SCAN", "program": "dft", "known_error": "On alloys and other crystals with few anions or none in our tests, it missed measured formation enthalpies by 0.05 eV per atom and volumes by 1.5% on average. Its competing phases and elements may have used any of our builds. Put on one zero, their energies agreed within 0.13 meV per atom in nine of ten, but about one magnetic run in fifty ended in another state."}, "notes": ["A learned potential took the relaxation's first steps, and DFT finished it. No distortion of lower symmetry was looked for, except any that an order of spins or orbitals brings, so the crystal may be unstable against one.", "The hull is built from a list of measured and predicted phases of these elements, in the same method. Most of those were relaxed by a learned potential and then loosely by DFT, which in a few left the potential's cell as it was.", "In our tests the cohesive energies of 22 transition metals missed by 0.4 eV per atom on average, and a compound carries its elements' errors in proportion.", "The states at the Fermi level are averaged over about 0.1 eV.", "Our list of phases has no other structure of this formula, so none was compared."], "caution": "Some of these results are doubtful; see the notes after them.", "structure": {"cell": {"a": 3.76, "c": 3.97}, "sites": [["Ni", "2e", 0, 0.5, 0.5], ["Rh", "1a", 0, 0, 0], ["Zn", "1c", 0.5, 0.5, 0], ["C", "1b", 0, 0, 0.5]], "relaxed_in": "r²SCAN", "before_relaxation": {"source": "a calculated one from the Alexandria database", "space_group": "P4/mmm", "cell": {"a": 3.795, "c": 4.013}, "sites": [["Ni", "2e", 0, 0.5, 0.5], ["Rh", "1a", 0, 0, 0], ["Zn", "1c", 0.5, 0.5, 0], ["C", "1b", 0, 0, 0.5]]}}, "values": {"formation_energy_eV_per_atom": -0.074, "energy_above_hull_meV_per_atom": 100, "cohesive_energy_eV_per_atom": 4.84, "band_gap_eV": 0.0, "states_at_fermi_level_per_eV_per_atom": 0.71, "unenhanced_sommerfeld_coefficient_mJ_per_K2_per_mol_of_atoms": 1.68, "density_g_per_cm3": 8.81, "volume_Å3_per_atom": 11.23, "magnetic_order": "none", "kind_of_order_is_decided_in_this_method": false, "list_of_orders": [{"order": "parallel spins", "energy_meV_per_magnetic_atom": -1.1}, {"order": "no moments", "energy_meV_per_magnetic_atom": 0}], "dimensions_of_bonding": 3, "is_polar": false, "nearest_neighbours_Å": {"Ni–C": 1.88, "Rh–C": 1.98, "Rh–Zn": 2.66}, "neighbours": {"Ni": "2 C at 1.88 Å (180° apart), 4 Ni at 2.66 Å, 4 Rh at 2.73 Å and 4 Zn at 2.73 Å", "Rh": "2 C at 1.98 Å (180° apart), 4 Zn at 2.66 Å and 8 Ni at 2.73 Å", "Zn": "4 Rh at 2.66 Å and 8 Ni at 2.73 Å [cuboctahedron]", "C": "4 Ni at 1.88 Å and 2 Rh at 1.98 Å [CNi₄Rh₂ octahedron]"}, "shortest_distances_of_other_pairs_Å": {"Rh–Rh": 3.76, "Zn–Zn": 3.76}, "lowest_mixture_of_other_formulas": [{"formula": "RhZn", "space_group": "Pm-3m", "share_of_atoms": 0.4, "formation_energy_eV_per_atom": -0.436, "structure_is_from": "the Materials Project"}, {"formula": "Ni", "share_of_atoms": 0.4}, {"formula": "C", "share_of_atoms": 0.2}], "energy_above_that_mixture_meV_per_atom": 100}, "notes_on_the_results": {"notes": ["The formation energy is relative to ferromagnetic fcc Ni, fcc Rh, hcp Zn and graphite.", "The magnetic order is undecided, since the lowest states are too close to rank with confidence. One of them has a net moment of 0.3 μB per formula unit, and the values are for another.", "This is the lowest state found from eight collinear starts. The list's distances and energies, per Ni, are from rougher runs with fewer k-points, on the structure relaxed from parallel spins. The differences below zero are too small for those runs to tell, and the lowest had no final run."]}, "run_times": {"relaxation_and_ground_state": ["The learned potential PET-OMat, first guess at the structure, which DFT may not use (5 atoms): 11 s on 4 vCPUs (Intel Xeon).", "r²SCAN single point, 12 runs: from 5 s (5 atoms, 150 k-points, spin-polarised) to 32 s (10 atoms, 300 k-points, spin-polarised, light settings) on 4 vCPUs (AMD EPYC), summing to 2.1 min.", "r²SCAN relaxation, 2 runs (5 atoms, 640 k-points, spin-polarised, 6 steps): 20 to 24 s each on 4 vCPUs (AMD EPYC).", "r²SCAN single point with band energies (5 atoms, 768 k-points, bands at 343 k-points): 9 s on 4 vCPUs (AMD EPYC).", "Together these used 13 vCPU-minutes."]}}